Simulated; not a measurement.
{"formula": "HfTiSnC", "space_group": "P-3m1", "property": "electric field gradients and quadrupole couplings", "method": {"name": "r²SCAN", "program": "dft", "known_error": "In our tests on 74 crystals, 83 quadrupole couplings of various elements lay typically 10% from the measured ones, and within 25% four times in five, though small ones can be far off."}, "notes": ["The gradients are for atoms at rest. Vzz is the tensor's principal value of largest size. A coupling is the size of eQVzz/h, for the isotope's tabulated quadrupole moment Q (Stone, IAEA, INDC(NDS)-0833, 2021). A site's number counts its element's sites in the structure's order.", "Spin–orbit coupling is left out, which can move the gradients at and beside Hf and Sn. In our tests it moved some heavy elements' by next to nothing, and Bi's in Bi₂Se₃ by over half."], "caution": "Some of these results are doubtful; see the notes after them.", "values": {"sites": {"Hf": {"Vzz_1e21_V_per_m2": 10.1, "asymmetry": 0.0, "isotope": "177Hf", "quadrupole_coupling_size_MHz": 826, "highest_NQR_line_MHz": 177}, "Ti": {"Vzz_1e21_V_per_m2": 1.98, "asymmetry": 0.0, "Vzz_axis": "along c", "isotope": "49Ti", "quadrupole_coupling_size_MHz": 11.8, "highest_NQR_line_MHz": 2.54}, "Sn": {"Vzz_1e21_V_per_m2": -29.0, "asymmetry": 0.0}, "C1": {"Vzz_1e21_V_per_m2": 0.33, "asymmetry": 0.0}, "C2": {"Vzz_1e21_V_per_m2": 0.12, "asymmetry": 0.0}}}, "structure": {"cell": {"a": 3.249, "c": 14.115}, "sites": [["Hf", "2d", "1/3", "2/3", 0.0888], ["Ti", "2d", "1/3", "2/3", 0.423], ["Sn", "2d", "1/3", "2/3", 0.7392], ["C", "1a", 0, 0, 0], ["C", "1b", 0, 0, 0.5]], "relaxed_in": "r²SCAN", "starting_structure": "a calculated one from the Open Quantum Materials Database"}, "ground_state": {"method": "r²SCAN", "program": "dft", "energy_above_hull_meV_per_atom": 20, "magnetic_order": "none"}, "notes_on_the_results": {"notes": ["At Hf, Sn, C1 and C2, a coarser mesh of k-points may change the gradient by up to a quarter, or by 0.04 × 10²¹ V/m² where it is small."]}, "run_times": {"this_property": ["r²SCAN single point with electric field gradients, 2 runs (8 atoms): 16 s (1,800 k-points) and 37 s (3,528 k-points) on 16 vCPUs (Intel Xeon)."]}}